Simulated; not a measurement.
{"formula": "Ca3Al", "space_group": "Pnma", "property": "magnetic moments under pressure", "method": {"name": "r²SCAN, from cells of slightly less and more volume with the shape and atoms relaxed, at 0 K", "program": "dft", "known_error": "In our tests of r²SCAN on three strongly magnetic metals, the net moment's fall with pressure was within 12% of the measured one in two of them, but three times too small in YFe₂, and in 29 crystals whose d ln m/d ln V was 1 or more, another meta-GGA found no magnetic order in half, and typically differed by a factor of two in the rest."}, "caution": "The crystal's structure or ground state is in some doubt; see the notes after the results.", "values": {"log_moment_slope_with_log_volume": -0.04, "hydrostatic_bulk_modulus_GPa": 23.4}, "structure": {"cell": {"a": 8.908, "b": 9.804, "c": 6.407}, "sites": [["Ca", "4c", 0.0296, 0.25, 0.0996], ["Ca", "8d", 0.1691, 0.0622, 0.6274], ["Al", "4c", 0.3713, 0.25, 0.9398]], "relaxed_in": "r²SCAN", "starting_structure": "a calculated one from the Alexandria database"}, "ground_state": {"method": "r²SCAN", "program": "dft", "energy_above_hull_meV_per_atom": 32, "magnetic_order": "ferromagnetic", "kind_of_order_is_decided_in_this_method": false}, "notes_on_the_results": {"notes": ["With 2% less and more volume (steps of 0.02 in ln V), and the shape and atoms relaxed, in the same magnetic order, the pressure changes by +0.48 and −0.46 GPa, which is a bulk modulus of 23.4 GPa. Each 1% of volume changes a by 0.07%, b by 0.25% and c by 0.68%.", "The integral of the spin density's size, which is 0.29 μB per atom, changes by −0.03% when squeezed and by −0.20% when stretched, so d ln m/d ln V is −0.04. The net moment changes by +0.001 and −0.002 μB per formula unit.", "The remaining notes are on the crystal's structure and ground state.", "The magnetic order is undecided, since a rougher run with opposed spins, which are slight within the atomic spheres, ended near or below parallel spins and wasn't followed up. DFT often gives a metal weak moments that the real one lacks, so this one's may not be real."]}, "run_times": {"this_property": ["r²SCAN relaxation in a fixed cell, 8 runs (16 atoms, 180 k-points, spin-polarised): from 53 s (1 step) to 2.7 min (3 steps) on 16 vCPUs, summing to 12 min."]}}